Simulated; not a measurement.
{"formula": "PuB2C", "space_group": "R-3m", "property": "Bader charges", "method": {"name": "r²SCAN, with Bader's analysis of the density", "program": "our DFT code", "known_error": "In our tests on over 100 crystals, our DFT code's and VASP's mean charges of an element differed by 0.01 e in the median, and by about 0.3 e at most, in perchlorates, where our DFT code's match a calculation with all the electrons."}, "notes": ["A Bader charge is not an oxidation state: in a salt it's usually smaller, and in an alloy it also counts how the atoms share the space.", "Our own script averages the atoms' charges, and gives any maximum of the density on a bond between two like atoms of a non-metal or metalloid to those atoms.", "Electrons between the atoms, as in an electride, count as an atom's unless the density has a maximum there.", "The values leave out spin–orbit coupling.", "The remaining notes are on the crystal's structure and ground state.", "A partly filled 5f shell has several states in r²SCAN, and a calculation can end in one that is up to 0.1 eV per atom above the lowest, with another gap and another ranking of the magnetic orders. In our tests, r²SCAN's volumes for metals with moments on plutonium ran from 6% too small to 10% too large.", "The ground state's moments on plutonium are the spins alone, without the orbital moments that spin–orbit coupling brings. The real moments on plutonium, and their order, may be quite different, and in many such metals they vanish.", "DFT can miss strong correlation in the 5f bands of plutonium, so the real states at the Fermi level may be quite different.", "r²SCAN can give a metal moments that are too large, or that the real one lacks, and can choose the wrong order."], "caution": "The crystal's structure or ground state is in some doubt; see the notes after the results.", "structure": {"cell": {"a": 6.586, "c": 11}, "sites": [["Pu", "3a", 0, 0, 0], ["Pu", "6c", 0, 0, 0.3105], ["B", "18g", 0.2738, 0, 0.5], ["C", "9d", 0.5, 0, 0.5]], "relaxed_in": "r²SCAN", "starting_structure": "a calculated one from the Materials Project"}, "values": {"mean_charges_e": {"Pu": 1.62, "B": 0.36, "C": -2.33}, "mean_basin_volumes_Å3": {"Pu": 18.0, "B": 7.5, "C": 12.9}}, "ground_state": {"method": "r²SCAN", "program": "our DFT code", "energy_above_hull_meV_per_atom": 0, "magnetic_order": "ferrimagnetic", "kind_of_order_is_decided_in_this_method": false}, "notes_on_the_results": {"notes": ["The remaining notes are on the crystal's structure and ground state.", "The magnetic order is undecided, since most of the net moment is that of Pu spins, alone or in chains or layers, on which the other spins' couplings largely cancel, and no order was obtained that differs only in that these alternate.", "In its magnetic order, a distortion shifts atoms by up to 0.01 Å, which is averaged out in the structure that is given."]}, "run_times": {"this_property": ["Our DFT code, r²SCAN single point with Bader charges (12 atoms, 800 k-points, spin-polarised): 60 s on 16 vCPUs (AMD EPYC)."]}}